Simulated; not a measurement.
{"formula": "Y6Sc2Ag", "space_group": "P4_2/mnm", "property": "Bader charges", "method": {"name": "r²SCAN, with Bader's analysis of the density", "program": "our DFT code", "known_error": "In our tests on over 100 crystals, our DFT code's and VASP's mean charges of an element differed by 0.01 e in the median, and by about 0.3 e at most, in perchlorates, where our DFT code's match a calculation with all the electrons."}, "notes": ["Sites are numbered by element in the order of the structure's list, and are given only where an element's atoms differ by 0.05 e or more.", "A Bader charge is not an oxidation state: in a salt it's usually smaller, and in an alloy it also counts how the atoms share the space.", "Our own script averages the atoms' charges, and gives any maximum of the density on a bond between two like atoms of a non-metal or metalloid to those atoms.", "Electrons between the atoms, as in an electride, count as an atom's unless the density has a maximum there.", "The remaining notes are on the crystal's structure and ground state.", "r²SCAN can give a metal moments that are too large, or that the real one lacks, and can choose the wrong order."], "structure": {"cell": {"a": 10.011, "c": 5.313}, "sites": [["Y", "4f", 0.3788, 0.3788, 0], ["Y", "8i", 0.0401, 0.3126, 0], ["Sc", "4g", 0.2852, 0.7148, 0], ["Ag", "2a", 0, 0, 0]], "relaxed_in": "r²SCAN", "starting_structure": "a calculated one from the Alexandria database"}, "values": {"mean_charges_e": {"Y": 0.72, "Sc": -1.04, "Ag": -2.27}, "charges_of_unlike_sites_e": {"Y1": 0.77, "Y2": 0.7}, "mean_basin_volumes_Å3": {"Y": 25.8, "Sc": 36.7, "Ag": 38.1}}, "ground_state": {"method": "r²SCAN", "program": "our DFT code", "energy_above_hull_meV_per_atom": 102, "magnetic_order": "antiferromagnetic"}, "run_times": {"this_property": ["Our DFT code, r²SCAN single point with Bader charges (18 atoms, 160 k-points, spin-polarised): 2.5 min on 16 vCPUs (Intel Xeon)."]}}